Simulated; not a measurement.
{"formula": "Zn2ScSbO6", "space_group": "R3", "property": "lattice thermal conductivity", "of": {"temperature_K": 600}, "method": {"name": "the phonons' Boltzmann equation with three-phonon, four-phonon and isotope scattering, and wave-like tunnelling between branches, on forces from r²SCAN", "program": "The DFT code, phono3py 4.13 and FourPhonon 1.3, with our own scripts for the force constants", "known_error": "In our test of r²SCAN near 300 K on 7 crystals with such strongly damped phonons, it was typically a factor of 1.4 from the measured value, and mostly too low."}, "notes": ["The crystal is taken as perfectly ordered, and any mixing of its elements on one kind of site, as in a solid solution, would usually lower the conductivity, and greatly if their masses differ widely.", "The conductivity is a mean over directions, for the perfect lattice as it is at 0 K, whether or not that survives to this temperature.", "The force constants were fitted to the forces in 142 randomly displaced supercells, with Born charges found by perturbation theory with r²SCAN.", "The strongest bonds set the cubic forces' share, which says little of a loosely held atom.", "The carriers' medians are weighted by the heat that each mode carries, and that of the free path needn't be the product of the other two. These medians follow whichever modes still carry the heat, so more scattering can raise them.", "Branches are counted from the lowest at each wavevector.", "The phonons' mesh has 1,089 wavevectors, and a listed mode's share of the heat is that of all its equivalent wavevectors together. The modes nearest Γ also stand for the longer waves that the mesh misses, so their shares, and those of the lowest frequencies, depend on the mesh. The four-phonon rates are sampled at random, so the lifetime and share of a mode that is scattered mostly that way can be far off.", "Tunnelling between branches is in the conductivity, and is left out of the shares of the heat and of the medians.", "An element's sites are numbered in the order in which the structure lists them.", "Wavevectors q are in the reciprocal axes of the conventional cell.", "The values leave out spin–orbit coupling.", "The remaining notes are on the crystal's structure and ground state.", "The gap in r²SCAN is typically 20 to 30% too narrow, by our tests."], "caution": "Some of these results are doubtful; see the notes after them.", "structure": {"cell": {"a": 5.23, "c": 14.038}, "sites": [["Zn", "3a", 0, 0, 0], ["Zn", "3a", 0, 0, 0.4947], ["Sc", "3a", 0, 0, 0.2173], ["Sb", "3a", 0, 0, 0.7124], ["O", "9b", 0.0327, 0.3396, 0.7845], ["O", "9b", 0.0414, 0.6777, 0.2891]], "relaxed_in": "r²SCAN", "starting_structure": "a calculated one, made by putting other elements into a structure from the Materials Project or the Crystallography Open Database and relaxing it with the learned potential PET-OMat"}, "values": {"conductivity_W_per_m_K": 2.5, "conductivity_by_axis_W_per_m_K": {"a": 2.5, "b": 2.5, "c": 2.4}, "isotopically_pure_conductivity_W_per_m_K": 2.5, "conductivity_in_100_nm_grains_W_per_m_K": 2.1, "conductivity_by_axis_within_one_100_nm_grain_W_per_m_K": {"a": 2.1, "b": 2.1, "c": 2.1}, "frequency_below_which_heat_is_carried_in_100_nm_grains_cm-1": {"50%": 70, "90%": 290}, "percent_of_heat_by_the_lowest_three_branches_in_100_nm_grains": 68, "lattice_thermal_diffusivity_mm2_per_s": 0.71, "isochoric_heat_capacity_MJ_per_m3_K": 3.47, "heat_carriers": {"median_free_path_nm": 17, "median_speed_km_per_s": 3.3, "median_lifetime_ps": 3.8, "percent_of_heat_capacity_that_carries_half_the_heat": 0.34}, "frequency_below_which_heat_is_carried_cm-1": {"50%": 61, "90%": 267}, "percent_of_heat_by_frequency_cm-1": {"0 to 50": 39, "50 to 100": 34, "100 to 150": 6, "150 to 200": 7, "200 to 250": 3, "250 to 300": 4, "300 to 350": 3, "over 350": 3}, "percent_of_heat_by_branch": {"1": 21, "2": 32, "3": 21, "4": 2, "5": 2, "6": 1, "7 to 30": 20}, "modes_that_carry_the_most_heat": [{"branch": 3, "at": "q = (1/11, 0, 0)", "equivalent_wavevectors": 6, "frequency_cm-1": 49, "speed_km_per_s": 7.2, "lifetime_ps": 8.1, "percent_of_heat": 7.9}, {"branch": 2, "at": "q = (1/11, 0, 0)", "equivalent_wavevectors": 6, "frequency_cm-1": 27, "speed_km_per_s": 3.9, "lifetime_ps": 24, "percent_of_heat": 7.0}, {"branch": 1, "at": "q = (1/11, 0, 0)", "equivalent_wavevectors": 6, "frequency_cm-1": 24, "speed_km_per_s": 3.5, "lifetime_ps": 18, "percent_of_heat": 4.3}, {"branch": 3, "at": "q = (0, 0, 1/3)", "equivalent_wavevectors": 2, "frequency_cm-1": 53, "speed_km_per_s": 6.4, "lifetime_ps": 11, "percent_of_heat": 4.1}, {"branch": 2, "at": "q = (0, 1/11, 1/3)", "equivalent_wavevectors": 6, "frequency_cm-1": 39, "speed_km_per_s": 3.5, "lifetime_ps": 13, "percent_of_heat": 3.1}, {"branch": 2, "at": "q = (1/11, 0, 1/3)", "equivalent_wavevectors": 6, "frequency_cm-1": 39, "speed_km_per_s": 3.6, "lifetime_ps": 12, "percent_of_heat": 2.9}, {"branch": 3, "at": "q = (1/11, 0, 1/3)", "equivalent_wavevectors": 6, "frequency_cm-1": 70, "speed_km_per_s": 6.2, "lifetime_ps": 3.8, "percent_of_heat": 2.8}, {"branch": 1, "at": "q = (1/11, 0, 1/3)", "equivalent_wavevectors": 6, "frequency_cm-1": 38, "speed_km_per_s": 3.5, "lifetime_ps": 12, "percent_of_heat": 2.8}], "heat_capacity_weighted_anharmonic_linewidth_percent_of_frequency": 6.1, "cubic_forces_at_classical_thermal_displacements_percent_of_harmonic": 22, "four_phonon_percent_of_heat_carrying_phonons_scattering": 27, "tunnelling_percent_of_conductivity": 30}, "ground_state": {"method": "r²SCAN", "program": "dft", "energy_above_hull_meV_per_atom": 8, "magnetic_order": "none"}, "notes_on_the_results": {"notes": ["The conductivity would be 28% higher without four-phonon scattering, and unchanged in the relaxation-time approximation.", "Our own correction for the longest sound waves, which phono3py's mesh samples poorly, gives 12% of the conductivity.", "The grains' walls are taken to scatter every phonon. The conductivity in grains includes 0.74 W/(m K) of tunnelling, which was calculated again with the walls' scattering added to the modes' widths. The values by axis within one grain include tunnelling.", "Tunnelling isn't calculated again for the mean values without four-phonon scattering and with one isotope of each element, but is held at 0.74 W/(m K).", "By the fitted force constants, the lowest optical mode at Γ is 102 cm⁻¹, moving the atoms mostly along c, with 89% of its kinetic energy on Zn (60% on Zn1 and 30% on Zn2); and the lowest mode of the waves that double the cell, at q = (0, 1/2, 1), is 81 cm⁻¹, with 58% of its kinetic energy on Zn (36% on Zn1 and 22% on Zn2), 21% on Sb and 16% on O. A mode can be low because its atoms are heavy, so these shares needn't show which atom is held most loosely.", "At 600 K its phonons are strongly damped. Heat then also shifts their frequencies, which is left out, and can change the value by a third or more.", "A separate calculation of its harmonic spectrum, by frozen waves, found no imaginary mode at its own wavevectors."]}, "run_times": {"this_property": ["Drawing of randomly displaced supercells: 2 s on 4 vCPUs (AMD EPYC).", "r²SCAN single point, 144 runs: from 9 s (30 atoms, 12 k-points) to 32 s (50 atoms, 2×2×2 k-mesh) on 4 vCPUs (AMD EPYC), summing to 42 min.", "r²SCAN single point, 2 runs (50 atoms, 12 k-points): 8 to 9 s each on 16 vCPUs (AMD EPYC).", "r²SCAN DFPT permittivity and Born charges with their ground state (10 atoms, 98 k-points, further k-points of its own for the field's response): 30 s on 4 vCPUs (Intel Xeon Platinum 8488C).", "phono3py and FourPhonon, phonon Boltzmann transport with three-phonon scattering and randomly sampled four-phonon processes, after a fit of force constants to given forces (10 atoms, 1,089 three-phonon q-points): 4.9 min on 16 vCPUs (AMD EPYC).", "Together these used 4.2 vCPU-hours."]}}